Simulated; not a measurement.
{"formula": "CaScPt2Zn", "space_group": "I-4m2", "property": "relaxed structure and formation energy", "method": {"name": "r²SCAN", "program": "our DFT code", "known_error": "On alloys and other crystals with few anions or none in our tests, it missed measured formation enthalpies by 0.05 eV per atom and volumes by 1.5% on average. Its competing phases and elements may have used any of our builds. Put on one zero, their energies agreed within 0.13 meV per atom in nine of ten, but about one magnetic run in fifty ended in another state."}, "notes": ["A learned potential took the relaxation's first steps, and DFT finished it. No distortion of lower symmetry was looked for, except any that an order of spins or orbitals brings, so the crystal may be unstable against one.", "The values with spin–orbit coupling rest on a further run, with no atom moved. All the others leave it out. In our tests on six compounds, our DFT code and VASP differed by 0.01 eV per atom on average in the coupling's effect on the formation energy.", "The hull is built from a list of measured and predicted phases of these elements, in the same method. Most of those were relaxed by a learned potential and then loosely by DFT, which in a few left the potential's cell as it was.", "In our tests the cohesive energies of 22 transition metals missed by 0.4 eV per atom on average, and a compound carries its elements' errors in proportion.", "The states at the Fermi level are averaged over about 0.1 eV.", "Our list of phases has no other structure of this formula, so none was compared."], "structure": {"cell": {"a": 4.099, "c": 11.986}, "sites": [["Ca", "2a", 0, 0, 0], ["Sc", "2c", 0, 0.5, 0.25], ["Pt", "4e", 0, 0, 0.3901], ["Zn", "2d", 0, 0.5, 0.75]], "relaxed_in": "r²SCAN", "before_relaxation": {"source": "a calculated one from the Alexandria database", "space_group": "I-4m2", "cell": {"a": 4.124, "c": 12.101}, "sites": [["Ca", "2a", 0, 0, 0], ["Sc", "2c", 0, 0.5, 0.25], ["Pt", "4e", 0, 0, 0.3903], ["Zn", "2d", 0, 0.5, 0.75]]}}, "values": {"formation_energy_eV_per_atom": -0.977, "energy_above_hull_meV_per_atom": 68, "cohesive_energy_eV_per_atom": 4.77, "band_gap_eV": 0.0, "states_at_fermi_level_per_eV_per_atom": 0.41, "unenhanced_sommerfeld_coefficient_mJ_per_K2_per_mol_of_atoms": 0.97, "density_g_per_cm3": 8.91, "volume_Å3_per_atom": 20.14, "magnetic_order": "none", "formation_energy_with_spin_orbit_eV_per_atom": -0.952, "band_gap_with_spin_orbit_eV": 0.0, "states_at_fermi_level_with_spin_orbit_per_eV_per_atom": 0.45, "dimensions_of_bonding": 3, "is_polar": false, "nearest_neighbours_Å": {"Pt–Pt": 2.63, "Pt–Zn": 2.65, "Sc–Pt": 2.65, "Ca–Pt": 3.18}, "neighbours": {"Ca": "8 Pt at 3.18 Å, 4 Sc at 3.63 Å and 4 Zn at 3.63 Å", "Sc": "4 Pt at 2.65 Å, 4 Zn at 2.90 Å and 4 Ca at 3.63 Å", "Pt": "1 Pt at 2.63 Å, 2 Sc at 2.65 Å, 2 Zn at 2.65 Å and 4 Ca at 3.18 Å", "Zn": "4 Pt at 2.65 Å, 4 Sc at 2.90 Å and 4 Ca at 3.63 Å"}, "lowest_mixture_of_other_formulas": [{"formula": "CaPtZn", "space_group": "Pnma", "share_of_atoms": 0.6, "formation_energy_eV_per_atom": -0.862, "structure_is_by_analogy": true}, {"formula": "ScPt", "space_group": "Cmcm", "share_of_atoms": 0.4, "formation_energy_eV_per_atom": -1.32, "structure_is_from": "OQMD"}], "energy_above_that_mixture_meV_per_atom": 68}, "notes_on_the_results": {"notes": ["The formation energy is relative to fcc Ca, hcp Sc (ferromagnetic in r²SCAN, unlike the real metal; the moments lower that metal by about 40 meV per Sc atom), fcc Pt and hcp Zn.", "The ScPt in the mixture lies 15 meV per atom below a measured form, which is in space group Pm-3m (COD 1523662).", "No lower state came from starting with parallel or opposed spins."]}, "run_times": {"relaxation_and_ground_state": ["The learned potential PET-MAD, first guess at the structure, which DFT may not use (5 atoms): 7 s on 4 vCPUs (AMD EPYC).", "Our DFT code, r²SCAN single point, 8 runs: from 10 s (5 atoms, 288 k-points, light settings) to 48 s (10 atoms, 144 k-points, spin-polarised, light settings) on 4 vCPUs (Intel Xeon), summing to 3.1 min.", "Our DFT code, r²SCAN single point (10 atoms, 144 k-points, spin-polarised, light settings): 7 s on 16 vCPUs (AMD EPYC).", "Our DFT code, r²SCAN relaxation (5 atoms, 400 k-points, 5 steps): 21 s on 4 vCPUs (Intel Xeon).", "Our DFT code, r²SCAN single point with band energies (5 atoms, 512 k-points, bands at 187 k-points): 28 s on 4 vCPUs (Intel Xeon).", "Our DFT code, r²SCAN single point with density of states (5 atoms, 243 k-points, 1,944-point k-mesh for the density of states): 23 s on 4 vCPUs (Intel Xeon).", "Our DFT code, r²SCAN+SOC single point with density of states (5 atoms, 243 k-points, 1,944-point k-mesh for the density of states): 17 s on 16 vCPUs (Intel Xeon).", "Together these used 24 vCPU-minutes."]}}